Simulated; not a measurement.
{"formula": "CuCr2Se4", "space_group": "Fd-3m", "property": "pair of antisites", "of": {"defect": "Cr and Cu on each other's sites", "charge": 0}, "method": {"name": "r²SCAN supercell, relaxed in a fixed cell", "program": "dft", "known_error": "It wasn't checked against measurement; in our tests larger cells changed it by up to 0.52 eV, and may change it by more where the two atoms aren't neighbours or leave their sites."}, "notes": ["Two nearby atoms of unlike elements, from among Cr and Cu, were exchanged in a ferromagnetic supercell of 56 atoms that repeats every 10.4 Å, and all atoms were relaxed in the fixed cell.", "The remaining notes are on the crystal's structure and ground state.", "Without a U, r²SCAN can turn an insulating sulfide or selenide with moments into a metal, as r²SCAN did GaV₄S₈ in our tests, though most such metals had no gap in HSE06 either.", "r²SCAN can give a metal moments that are too large, or that the real one lacks, and can choose the wrong order."], "values": {"energy_to_exchange_two_nearby_atoms_eV": 1.81}, "structure": {"origin_choice": 2, "cell": {"a": 10.375}, "sites": [["Cu", "8a", 0.125, 0.125, 0.125], ["Cr", "16d", 0.5, 0.5, 0.5], ["Se", "32e", 0.2571, 0.2571, 0.2571]], "relaxed_in": "r²SCAN", "starting_structure": "a measured one from the Crystallography Open Database"}, "ground_state": {"method": "r²SCAN", "program": "dft", "energy_above_hull_meV_per_atom": 0, "magnetic_order": "ferromagnetic"}, "notes_on_the_results": {"notes": ["The pair is Cr–Cu (4.30 Å), whose exchange takes 1.81 eV.", "The mean distance to the atoms that were nearest to each site goes from 2.52 to 2.53 Å with Cu on Cr's site (6 Se) and from 2.37 to 2.40 Å with Cr on Cu's site (4 Se).", "The exchanged atoms' moments: Cu −0.3 μB, against −0.2 on its own site; Cr +3.1 μB, against +2.9 on its own site. Each is counted in a sphere whose size follows the atom's shortest bond, so part of a change can come from that. It changes the crystal's net moment by −0.17 μB.", "A learned potential (PET-OMat) gave DFT its first guess, and found no other low minimum by pushing the atoms around this pair, leaving aside any in which it goes back."]}, "run_times": {"this_property": ["The learned potential PET-OMat, relaxations of a supercell with an antisite pair (56 atoms, 1 defect position): 35 s on 16 vCPUs (AMD EPYC).", "r²SCAN relaxation in a fixed cell, 2 runs (56 atoms, 3×3×3 k-mesh, spin-polarised, 4 steps): 2.7 to 3.0 min each on 16 vCPUs (AMD EPYC).", "r²SCAN single point, 5 runs (spin-polarised): from 12 s (14 atoms, 8×8×8 k-mesh) to 6.4 min (56 atoms, 128 k-points) on 16 vCPUs (AMD EPYC), summing to 14 min.", "r²SCAN single point (14 atoms, 108 k-points, spin-polarised): 18 s on 4 vCPUs (AMD EPYC).", "Together these used 5.4 vCPU-hours.", "Its runs, timed or not, include those on the perfect crystal."]}}